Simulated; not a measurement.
{"formula": "TaMnB3", "space_group": "Cmcm", "property": "Bader charges", "method": {"name": "r²SCAN, with Bader's analysis of the density", "program": "our DFT code", "known_error": "In our tests on over 100 crystals, our DFT code's and VASP's mean charges of an element differed by 0.01 e in the median, and by about 0.3 e at most, in perchlorates, where our DFT code's match a calculation with all the electrons."}, "notes": ["Sites are numbered by element in the order of the structure's list, and are given only where an element's atoms differ by 0.05 e or more.", "A Bader charge is not an oxidation state: in a salt it's usually smaller, and in an alloy it also counts how the atoms share the space.", "Our own script averages the atoms' charges, and gives any maximum of the density on a bond between two like atoms of a non-metal or metalloid to those atoms.", "Electrons between the atoms, as in an electride, count as an atom's unless the density has a maximum there.", "The values leave out spin–orbit coupling.", "The remaining notes are on the crystal's structure and ground state.", "r²SCAN can give a metal moments that are too large, or that the real one lacks, and can choose the wrong order."], "structure": {"cell": {"a": 3.197, "b": 18.258, "c": 3.049}, "sites": [["Ta", "4c", 0, 0.0739, 0.25], ["Mn", "4c", 0, 0.7943, 0.25], ["B", "4c", 0, 0.3749, 0.25], ["B", "4c", 0, 0.4752, 0.25], ["B", "4c", 0, 0.677, 0.25]], "relaxed_in": "r²SCAN", "starting_structure": "a calculated one from the Open Quantum Materials Database"}, "values": {"mean_charges_e": {"Ta": 1.57, "Mn": 0.71, "B": -0.76}, "charges_of_unlike_sites_e": {"B1": -0.82, "B2": -0.83, "B3": -0.64}, "mean_basin_volumes_Å3": {"Ta": 10.9, "Mn": 9.4, "B": 8.1}}, "ground_state": {"method": "r²SCAN", "program": "our DFT code", "energy_above_hull_meV_per_atom": 16, "magnetic_order": "antiferromagnetic"}, "run_times": {"this_property": ["Our DFT code, r²SCAN single point with Bader charges (20 atoms, 480 k-points, spin-polarised): 61 s on 16 vCPUs (AMD EPYC)."]}}